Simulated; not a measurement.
{"formula": "CuInS2", "space_group": "I-42d", "property": "sound speeds, the Debye temperature, and rough estimates of the thermal conductivity", "method": {"name": "Christoffel's equation for sound, starting from the crystal as relaxed in revTPSS", "program": "VASP 6.6.1", "run_in": "revTPSS", "by_quantity": ["Debye temperature, longitudinal speed of sound, transverse speed of sound: revTPSS, from the elastic constants"], "in_general": "The elastic constants, from strained cells in the ground state's own method, give the speeds and the Debye temperature. Cahill's model gives the conductivity of a glass, and Slack's formula a rough one for the crystal, with no scattering calculated and the anharmonicity guessed from Poisson's ratio. In our test on 51 measured crystals, with r²SCAN's elastic constants, Slack's was typically off by a factor of 2.6, either way. The ground state's own program gives the stresses. Our own scripts fit the elastic constants to them, and apply the published formulas."}, "structure": {"cell": {"a": 5.526, "c": 11.164}, "sites": [["Cu", "4a", 0, 0, 0], ["In", "4b", 0, 0, 0.5], ["S", "8d", 0.2201, 0.25, 0.125]], "relaxed_in": "revTPSS", "starting_structure": "a measured one from the Crystallography Open Database"}, "values": {"longitudinal_sound_speed_of_a_polycrystal_in_km/s": 4.59, "shear_sound_speed_of_a_polycrystal_in_km/s": 2.2, "Debye_mean_of_the_sound_speeds_in_km/s": 2.44, "highest_sound_speed_in_any_direction_in_km/s": 4.89, "lowest_sound_speed_in_any_direction_in_km/s": 1.66, "acoustic_impedance_of_a_polycrystal_in_MRayl": 21.7, "Debye_temperature_from_the_elastic_constants_in_K": 262, "least_lattice_thermal_conductivity_at_300_K_by_Cahill's_model_in_W/(m_K)": 0.61, "lattice_thermal_conductivity_at_300_K_by_Slack's_formula_in_W/(m_K)": null}, "notes_on_the_results": {"notes": ["Sound, from the elastic constants by VASP's revTPSS: in a polycrystal 4.59 km/s lengthwise and 2.20 in shear, from a bulk modulus of 69.2 GPa, a shear modulus of 22.8 GPa and a density of 4.73 g/cm³. Its acoustic impedance is 21.7 MRayl.", "The three waves' speeds in km/s are 4.27, 2.66 and 2.59 along a; 4.32, 2.66 and 2.66 along c. Over all directions they range from 1.66 to 4.89.", "Debye temperature: 262 K, from a mean speed of 2.44 km/s, which is over the single crystal's directions and weights the slowest waves most.", "Cahill's model gives 0.61 W/(m K) at 300 K for the conductivity that its lattice would have as a glass, which is roughly the least that it could have.", "In revTPSS it is a metal, whose electrons carry and scatter heat, so Slack's estimate is left out."]}, "run_times": {"this_calculation": ["The learned potential PET-OMat, finite-difference Hessian to precondition DFT's relaxation, 4 runs (8 atoms): 9 to 10 s each on 4 vCPUs (AMD EPYC), summing to 38 s.", "VASP, revTPSS relaxation in a fixed cell for the elastic constants, 4 runs (8 atoms, 12×12×12 k-mesh, 3 steps): 13 to 24 min each on 32 vCPUs, summing to 72 min.", "Together these used 39 vCPU-hours."]}}